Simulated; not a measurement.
{"formula": "BaGa2Te4", "space_group": "Cccm", "property": "orbital make-up of the electronic states", "method": {"name": "r²SCAN+rVV10, with Löwdin's projections of the states", "program": "our DFT code", "known_error": "In our tests on 61 crystals, our DFT code and VASP agreed within 0.05 eV on a centre and 1 point on a share nine times in ten, but another choice of orbitals often changes a share by 10 to 60% of itself, and typically moves a centre by 0.1 eV, or by 0.3 for an early metal's d and 0.7 for a metal's p."}, "notes": ["Our DFT code projects the states on free atoms' orbitals, made orthogonal by Löwdin's method, and our own script averages over energy, so counts and shares are approximate.", "A shell's centre is the mean energy of the middle 80% of its filled states, over all its element's atoms, and its marks are the means around their 10% and 90% points. Its count includes its share of the bonds, so a formally empty shell has one too.", "Energies are from the valence-band top, and states are counted down to −17 eV. A shell may have gaps between its marks, so its centre is a mean and needn't be a level. Weight in a distant band can pull a mark far out, and the centre too.", "The shares of the highest filled and the lowest empty state are means over any states that are degenerate with them. Those within 0.3 eV can differ, since a flatter band nearby can outweigh that state.", "The rest of the states lies in shells that aren't named, such as most elements' outer s, or in no orbital, as between the atoms. Most metals' empty p shells aren't projected on, so their neighbours' counts and shares take in part of that weight.", "The empty d shell of Ba is projected on for the shares, and not for the counts.", "The d shell of Ba is wide enough to take in part of the neighbours' states, so its weight in the filled states can be too high.", "These states are calculated without spin–orbit coupling, which would split Ba 5p and Te 5p.", "The remaining notes are on the crystal's structure and ground state.", "Without spin–orbit coupling, a narrow gap in r²SCAN+rVV10 of a compound of Sb, Te, Hg or Tl can be too wide as well as too narrow.", "With spin–orbit coupling a gap in r²SCAN+rVV10 is usually too narrow, so it needn't be nearer the real one than the gap without."], "structure": {"cell": {"a": 6.743, "b": 12.023, "c": 12.06}, "sites": [["Ba", "4a", 0, 0, 0.25], ["Ga", "8l", 0.0007, 0.2551, 0], ["Te", "8k", 0.25, 0.25, 0.1686], ["Te", "8l", 0.2433, 0.9186, 0]], "relaxed_in": "r²SCAN+rVV10", "starting_structure": "a calculated one from the Alexandria database"}, "values": {"filled_shells": {"Ba 5p": {"electrons_per_atom": 6.0, "centre_eV": -12.94, "lower_mark_eV": -13.0, "upper_mark_eV": -12.4}, "Ga 4s": {"electrons_per_atom": 1.1, "centre_eV": -6.44, "lower_mark_eV": -11.4, "upper_mark_eV": -3.9}, "Ga 4p": {"electrons_per_atom": 1.9, "centre_eV": null, "lower_mark_eV": null, "upper_mark_eV": -1.2}, "Te 5s": {"electrons_per_atom": 1.7, "centre_eV": -10.29, "lower_mark_eV": -11.6, "upper_mark_eV": -6.4}, "Te 5p": {"electrons_per_atom": 4.5, "centre_eV": -1.72, "lower_mark_eV": -4.5, "upper_mark_eV": -0.5}}, "shares_within_0.3_eV_of_the_valence_band_top_percent": {"Te 5p": 91, "Ga 4p": 4, "Ba 5d": 2, "the rest": 2}, "shares_within_0.3_eV_of_the_conduction_band_bottom_percent": {"Ga 4s": 40, "Te 5p": 37, "Ba 5d": 16, "Ga 4p": 2, "the rest": 3}, "shares_of_the_highest_filled_state_percent": {"Te 5p": 94, "Ga 4p": 2, "Ba 5d": 2, "Te 5s": 1, "the rest": 1}, "shares_of_the_lowest_empty_state_percent": {"Ga 4s": 43, "Te 5p": 36, "Ba 5d": 18, "the rest": 3}}, "ground_state": {"method": "r²SCAN+rVV10", "program": "our DFT code", "energy_above_hull_meV_per_atom": 0, "magnetic_order": "none"}, "notes_on_the_results": {"notes": ["Part of Ga 4p lies far down, among the s bands, which pull its lower mark down to −10.7 eV, and can pull its centre too, which comes out at −4.53 eV, so neither is given as a value.", "The highest energy at which Ba 5p holds most of the states is −12.86 eV, and the next band begins 0.95 eV above that."]}, "run_times": {"this_property": ["Our DFT code, r²SCAN+rVV10 single point with density of states, 2 runs (14 atoms, 75 k-points, 500-point k-mesh for the density of states): 51 to 57 s each on 16 vCPUs (AMD EPYC).", "Of these, the runs added for the analysis of the shells (methods run: r²SCAN+rVV10) used 15 vCPU-minutes.", "Of these, the runs added for the analysis of the band edges (methods run: r²SCAN+rVV10) used 14 vCPU-minutes.", "A calculation may also rest on runs that weren't added for it."]}}